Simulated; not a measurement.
{"formula": "BaAu2SnSe4", "space_group": "C222_1", "property": "spin–orbit splittings at the band edges", "method": {"name": "r²SCAN with spin–orbit coupling", "program": "dft", "known_error": "In our tests on 11 semiconductors with no atom heavier than tellurium, r²SCAN's split-off energies were typically 5% under the measured ones (in Carrier and Wei, arXiv:cond-mat/0403409), while its gaps are usually too narrow, and its spin splittings have had only one test against measurement (Sakano et al., arXiv:1205.3005)."}, "notes": ["The bands, and so the gap, were made self-consistent with spin–orbit coupling, with no atom moved.", "Coordinates of k are in the reciprocal axes of the conventional cell."], "caution": "The crystal's structure or ground state is in some doubt; see the notes after the results.", "values": {"r²SCAN_gap_without_the_coupling_eV": 0.98, "r²SCAN_gap_with_the_coupling_eV": 0.93, "valence_top_at": "zone-boundary point k = (0, 1, 0)", "conduction_bottom_at": "Γ", "valence_spin_splitting_meV": 0, "valence_spin_splitting_coefficient_α_eV_Å": 0.12, "conduction_spin_splitting_meV": 0, "conduction_spin_splitting_coefficient_α_eV_Å": 0.13}, "structure": {"cell": {"a": 6.977, "b": 11.392, "c": 11.334}, "sites": [["Ba", "4b", 0, 0.2214, 0.25], ["Au", "8c", 0.012, 0.0907, 0.5936], ["Sn", "4a", 0.4893, 0, 0], ["Se", "8c", 0.2081, 0.3185, 0.9999], ["Se", "8c", 0.2221, 0.4871, 0.3144]], "relaxed_in": "r²SCAN+rVV10", "starting_structure": "a guess, made by putting other elements into another crystal's structure, and relaxing or resizing it with learned potentials"}, "ground_state": {"method": "r²SCAN+rVV10", "program": "dft", "energy_above_hull_meV_per_atom": 0, "magnetic_order": "none"}, "notes_on_the_results": {"notes": ["Without the coupling, neither edge is a threefold level that lies clear of the other bands, so no split-off energy is given.", "Spins at the valence edge: the band's two branches lie within 1 meV of each other. Near the zone-boundary point k = (0, 1, 0) they part by 2αk, with a linear coefficient α of 0.12 eV Å along [0 1 0] and 0.08 across it. The spins point towards the point or away from it, in a radial pattern, one way where k lies along [0 1 0] and the other way where it lies across that. Their component along any one axis makes up at most 58% of their squared length, with each direction of k weighted by its splitting squared. Rashba's pattern makes up 0% of the spins' squared length, with the same weights.", "Spins at the conduction edge: the band's two branches lie within 1 meV of each other. Near Γ they part by 2αk, with a linear coefficient α of 0.13 eV Å along [1 0 0], 0.10 along [0 1 0], and 0.05 at right angles to both. The spins point towards the point or away from it, in a radial pattern, one way where k lies along [0 1 0] and the other way where it lies across that. Their component along any one axis makes up at most 58% of their squared length, with each direction of k weighted by its splitting squared. Rashba's pattern makes up 0% of the spins' squared length, with the same weights.", "The remaining notes are on the crystal's structure and ground state.", "Learned potentials relaxed some other structures of this formula and put them higher, and DFT didn't calculate them, so one may still be lower.", "At its size, the gap in r²SCAN+rVV10 is typically 20 to 40% too narrow, by our tests, and can be under half the real one."]}, "run_times": {"this_property": ["r²SCAN single point, 2 runs (16 atoms): 20 s (24 k-points) and 53 s (96 k-points) on 4 vCPUs (AMD EPYC).", "r²SCAN single point with band energies (16 atoms, 48 k-points, bands at 55 k-points): 39 s on 16 vCPUs (AMD EPYC).", "r²SCAN single point with band energies (16 atoms, 48 k-points, bands at 8 k-points): 41 s on 4 vCPUs (AMD EPYC).", "r²SCAN+SOC single point with band energies (16 atoms, 32 k-points, with a search for the band edges over many further k-points): 1.8 min on 16 vCPUs (AMD EPYC).", "Together these used 47 vCPU-minutes."]}}